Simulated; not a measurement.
{"formula": "Sc2HI3", "space_group": "C2/m", "property": "electric field gradients and quadrupole couplings", "method": {"name": "r²SCAN+rVV10", "program": "dft", "known_error": "In our tests on 74 crystals, none a known magnet or with a U, 83 quadrupole couplings lay typically 10% from the measured ones, but small ones can be far off, and in four salts with nearly degenerate d orbitals Fe's Mössbauer splittings were mostly 1.6 to 3 times too large."}, "notes": ["The gradients are for atoms at rest. Vzz is the tensor's principal value of largest size. A coupling is the size of eQVzz/h, for the isotope's tabulated quadrupole moment Q (Stone, IAEA, INDC(NDS)-0833, 2021). A site's number counts its element's sites in the structure's order.", "Spin–orbit coupling is left out, which can move the gradients at and beside I. In our tests it moved some heavy elements' by next to nothing, and Bi's in Bi₂Se₃ by over half.", "The gradients are those of the magnetic state, whose order, uneven filling of the orbitals or slight distortion can give a site a gradient or an asymmetry that the structure's symmetry forbids. Where it makes a site's atoms differ, the largest is given. An NQR line leaves out the hyperfine field of that order, which would split it.", "Our tests had no ²H.", "The remaining notes are on the crystal's structure and ground state.", "Without a U, r²SCAN+rVV10 can turn an insulating oxide or halide with moments into a metal.", "r²SCAN+rVV10 can give a metal moments that are too large, or that the real one lacks, and can choose the wrong order."], "caution": "Some of these results are doubtful; see the notes after them.", "values": {"sites": {"Sc1": {"Vzz_1e21_V_per_m2": -0.66, "asymmetry": 0.03, "isotope": "45Sc", "quadrupole_coupling_size_MHz": 3.5, "highest_NQR_line_MHz": 0.751}, "Sc2": {"Vzz_1e21_V_per_m2": 2.44, "asymmetry": 1.0, "isotope": "45Sc", "quadrupole_coupling_size_MHz": 13.0, "highest_NQR_line_MHz": 2.48}, "H": {"Vzz_1e21_V_per_m2": 0.03}, "I1": {"Vzz_1e21_V_per_m2": 13.2, "asymmetry": 0.35, "Vzz_axis": "at 38° to its shortest bond (to Sc)", "isotope": "127I", "quadrupole_coupling_size_MHz": 220, "highest_NQR_line_MHz": 64.3}, "I2": {"Vzz_1e21_V_per_m2": 14.0, "asymmetry": 0.34, "Vzz_axis": "at 37° to its shortest bond (to Sc)", "isotope": "127I", "quadrupole_coupling_size_MHz": 234, "highest_NQR_line_MHz": 68.6}, "I3": {"Vzz_1e21_V_per_m2": -14.2, "asymmetry": 0.2, "Vzz_axis": "at 89° to its shortest bond (to Sc)", "isotope": "127I", "quadrupole_coupling_size_MHz": 237, "highest_NQR_line_MHz": 70.5}}}, "structure": {"cell": {"a": 18.169, "b": 3.833, "c": 10.514, "beta": 110.14}, "sites": [["Sc", "4i", 0.0753, 0, 0.2444], ["Sc", "4i", 0.4253, 0, 0.0296], ["H", "4i", 0.4563, 0, 0.8585], ["I", "4i", 0.0814, 0, 0.756], ["I", "4i", 0.1983, 0, 0.1336], ["I", "4i", 0.3604, 0, 0.5441]], "relaxed_in": "r²SCAN+rVV10", "starting_structure": "a calculated one from the Alexandria database"}, "ground_state": {"method": "r²SCAN+rVV10", "program": "dft", "energy_above_hull_meV_per_atom": 36, "magnetic_order": "antiferromagnetic", "kind_of_order_is_decided_in_this_method": false}, "notes_on_the_results": {"notes": ["By Löwdin's projections, I1's p orbital along the axis of Vzz holds 1.71 electrons, and the two across it 1.79 each on average; I2's p orbital along the axis of Vzz holds 1.72 electrons, and the two across it 1.79 each on average; I3's p orbital along the axis of Vzz holds 1.87 electrons, and the two across it 1.74 each on average. These counts move charge from anions to cations, so they compare only between sites with like neighbours, and to about 0.03 electron. In our tests an imbalance of under 0.2 electron followed the gradient poorly.", "At Sc1, Sc2 and H, a coarser mesh of k-points may change the gradient by up to a quarter, or by 0.04 × 10²¹ V/m² where it is small.", "At H the asymmetry comes out as 0.20, and 2H's coupling and highest NQR line as 0.0022 and 0.0018 MHz. Only Vzz is given as a value, and it shows only that the gradient is near zero, since in a metal so small a one may be mostly the k-mesh's noise.", "Where the asymmetry is near 1, Vzz's sign and axis say little.", "The remaining notes are on the crystal's structure and ground state.", "The magnetic order is undecided, since the lowest states are too close to rank with confidence."]}, "run_times": {"this_property": ["r²SCAN+rVV10 single point with electric field gradients, 2 runs (24 atoms, spin-polarised): 3.9 min (180 k-points) and 8.4 min (324 k-points) on 16 vCPUs (Intel Xeon).", "r²SCAN+rVV10 single point (24 atoms, 216 k-points, spin-polarised): 5.7 min on 16 vCPUs (Intel Xeon).", "Together these used 4.8 vCPU-hours."]}}